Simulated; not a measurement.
{"material": "amorphous Hf₅₄Si₂₄Al₁₁Mg₁₁ oxide", "nominal_atomic_percent": {"Al": 3.88, "Hf": 19.05, "Mg": 3.88, "O": 64.73, "Si": 8.47}, "how_its_cells_were_made": "The learned potential PET-MAD-S 1.6 cooled 6 melts of about 100 atoms (starting temperature 3900 to 4500 K) at 86 to 99 K/ps, with its pressure corrected to DFT's, to 45% of their starting temperature, and then to 300 K in a few ps. VASP, in r²SCAN+rVV10 without spin, then relaxed each glass's atoms and volume at 0 K. Springs kept the hot anions from pairing. So fast a quench leaves more disorder than a real glass has, and the composition may really crystallise or unmix.", "cell": "Number 4 of 6. One cell's values scatter about the glass's.", "atoms_in_the_cell": {"Al": 4, "Hf": 19, "Mg": 4, "O": 66, "Si": 9}, "structure": {"method": "A learned potential's quench, last relaxed in r²SCAN+rVV10 by our DFT code.", "cubic_cell_side_angstrom": 10.835, "positions_angstrom": {"Al": [[3.18, 1.82, 1.63], [9.75, 1.24, 4.98], [0.25, 6.68, 5.39], [9.58, 9.06, 0.17]], "Hf": [[6.86, 1.72, 6.57], [2.34, 4.43, 0.73], [8.33, 1.14, 9.54], [1.96, 7.63, 10.63], [1.53, 4.47, 8.18], [9.33, 4.14, 6.91], [0.09, 2.24, 10.81], [7.38, 4.01, 9.69], [4.07, 7.53, 2.81], [10.07, 6.52, 1.76], [6.19, 8.06, 7.43], [8.71, 9.63, 6.5], [6.6, 10.16, 4.09], [3.65, 10.77, 7.45], [7.7, 4.24, 2.49], [10.2, 9.12, 3.78], [3.54, 7.03, 6.45], [9.83, 6.99, 8.52], [2.73, 4.72, 4.48]], "Mg": [[4.52, 2.39, 9.51], [1.01, 9.44, 6.26], [4.29, 3.45, 6.93], [10.62, 3.56, 3.84]], "O": [[3.82, 0.51, 9.37], [1.21, 9.97, 4.19], [7.92, 0.3, 7.8], [6.85, 8.31, 0.8], [5.41, 10.4, 0.36], [0.66, 1.84, 4.46], [5.02, 1.48, 7.33], [1.09, 6.65, 9.0], [4.59, 6.78, 8.3], [6.58, 9.53, 6.18], [6.29, 6.18, 10.21], [4.7, 2.34, 2.5], [8.2, 5.41, 5.78], [2.92, 0.25, 0.93], [8.72, 5.28, 8.74], [9.79, 8.68, 1.85], [3.45, 5.8, 10.38], [5.77, 6.43, 6.07], [9.49, 0.88, 0.82], [0.95, 6.11, 0.87], [2.59, 7.96, 1.68], [8.14, 10.03, 10.4], [1.74, 7.56, 6.01], [5.35, 4.28, 8.97], [6.45, 4.87, 3.89], [0.53, 9.33, 10.47], [9.17, 2.96, 10.22], [8.03, 2.85, 7.88], [8.39, 2.4, 2.72], [5.1, 9.02, 3.49], [3.39, 8.92, 10.15], [3.59, 2.97, 0.29], [0.95, 3.91, 10.09], [2.97, 1.05, 3.49], [6.93, 4.04, 0.75], [10.1, 9.22, 8.3], [9.32, 2.94, 5.28], [4.18, 8.94, 6.9], [1.37, 2.61, 1.54], [7.98, 0.69, 5.25], [10.59, 5.85, 6.94], [2.98, 3.18, 8.36], [7.36, 10.83, 2.36], [10.31, 10.8, 6.06], [10.75, 0.79, 9.36], [7.95, 6.23, 1.67], [9.54, 7.36, 10.51], [6.63, 1.99, 9.84], [3.64, 6.53, 4.49], [5.49, 1.02, 4.75], [9.77, 0.33, 3.35], [9.73, 4.67, 2.49], [6.09, 9.04, 9.12], [10.71, 7.1, 3.61], [2.97, 5.09, 6.63], [2.49, 0.45, 5.94], [8.31, 9.1, 4.42], [1.74, 10.03, 8.08], [2.89, 4.84, 2.57], [5.29, 6.44, 1.76], [8.16, 7.84, 7.57], [3.75, 3.03, 4.98], [10.24, 8.29, 5.75], [0.83, 4.98, 4.74], [0.21, 3.3, 7.49], [6.16, 3.73, 6.2]], "Si": [[4.36, 1.89, 3.98], [6.61, 6.73, 0.92], [6.57, 9.48, 10.58], [3.84, 10.38, 10.68], [0.44, 10.12, 9.0], [6.65, 5.15, 5.48], [8.69, 0.89, 2.26], [1.75, 0.64, 4.5], [4.84, 5.74, 9.5]]}}, "density": {"method": "The volume that VASP's r²SCAN+rVV10 gave after the learned potential's quench.", "known_error": "It was 4% from the measured density (root mean square) in 45 oxide glasses and dense films.", "g_per_cm3": 6.4}, "thermal_conductivity": {"method": "Calculated by the harmonic theory of Allen and Feldman, in r²SCAN+rVV10 without spin, by our plane-wave PAW DFT code. That relaxed the cell's atoms again at its volume, to 0.003 eV/Å, and found its force constants by perturbation theory, at 500 eV and Γ. They were interpolated to 4×4×4 wavevectors, with the long-ranged forces of the Born charges. A mode's diffusivity sums its couplings to the others by the heat flux, and we gave that sum's delta function a Gaussian's standard deviation of 1.2 meV, which is four spacings of the lower half of the modes. The modes have Bose–Einstein statistics, and the structure is frozen at every temperature. Anharmonicity, the long free paths of sound waves, any electrons' heat and a film's interfaces are left out.", "known_error": "It usually reads low, and it failed its check on films. For about 55 bulk oxide glasses at room temperature, it gave a median 0.8 of the measured value, and 0.65 to 1.1 for eight in ten. About a quarter of those were measured as diffusivities, which we multiplied by our own heat capacities. For 19 oxide and nitride films the median was 0.8 too, but that range was 0.5 to 1.6, and it predicted the changes between one laboratory's films no better than assuming none. In–Zn and In–Ga–Zn oxides read 0.45 to 0.75, and no oxide of Hf or Zr could be checked. Other temperatures are nearly unchecked, and the cold values can be much lower still, as Si₃N₄'s was at 100 K.", "at_300_k_w_per_m_k": 0.745, "along_x_y_and_z_at_300_k_w_per_m_k": [0.725, 0.761, 0.749], "by_temperature_w_per_m_k": {"100 K": 0.372, "150 K": 0.513, "200 K": 0.616, "250 K": 0.691, "300 K": 0.745, "400 K": 0.816, "500 K": 0.857, "600 K": 0.883}}, "dielectric_response": {"method": "Perturbation theory in r²SCAN+rVV10 by our DFT code, on a shifted 2×2×2 mesh, with the ions' part from the harmonic modes at Γ. One soft mode can dominate that part in a cell.", "known_error": "These weren't themselves checked against measurements. In 356 oxide cells both constants were a median 2% above those of a method in VASP, whose static constant erred by about 25% against measured oxides. That one was 1.6 to 1.8 times too high for five of nine films with much La or Zr, and only 0.4 to 0.6 of the four highest measured constants, those of Nb₂O₅, SrTa₂O₆, LaLuO₃ and a bismuth borate.", "electronic_dielectric_constant": 3.46, "static_dielectric_constant": 12.7, "mean_born_charges_e": {"Al": 3.02, "Hf": 4.67, "Mg": 2.19, "O": -2.14, "Si": 3.5}}, "run_times": ["r²SCAN+rVV10 relaxation, perturbation theory with a field and Allen–Feldman sums in our DFT code (102 atoms): 649 s on 16 vCPUs (AMD EPYC)."]}